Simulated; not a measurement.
{"formula": "Na5PbO5", "space_group": "C2/m", "property": "relaxed structure and formation energy", "method": {"name": "r²SCAN", "program": "dft", "known_error": "On oxides and halides in our tests, it missed measured formation enthalpies by 0.07 eV per atom and volumes by 1% on average. Its competing phases and elements may have used any of our builds. Put on one zero, their energies agreed within 0.13 meV per atom in nine of ten, but about one magnetic run in fifty ended in another state."}, "notes": ["A learned potential took the relaxation's first steps, and DFT finished it. No distortion of lower symmetry was looked for, except any that an order of spins or orbitals brings, so the crystal may be unstable against one.", "The hull is built from a list of measured and predicted phases of these elements, in the same method. Most of those were relaxed by a learned potential and then loosely by DFT, which in a few left the potential's cell as it was.", "Without spin–orbit coupling, which lowers free atoms of Tl, Pb, Bi and Po, the cohesive energy is too high.", "The states at the Fermi level are averaged over about 0.1 eV.", "A label such as Na1 counts that element's sites, in the structure's order.", "The formation energy is relative to bcc Na, fcc Pb and O₂ molecules.", "Our list of phases has no other structure of this formula, so none was compared.", "r²SCAN can give a metal moments that are too large, or that the real one lacks, and can choose the wrong order."], "caution": "Some of these results are doubtful; see the notes after them.", "values": {"formation_energy_eV_per_atom": -1.336, "energy_above_hull_meV_per_atom": 70, "cohesive_energy_eV_per_atom": 3.37, "band_gap_eV": 0.0, "states_at_fermi_level_per_eV_per_atom": 0.27, "unenhanced_sommerfeld_coefficient_mJ_per_K2_per_mol_of_atoms": 0.63, "density_g_per_cm3": 4.37, "volume_Å3_per_atom": 13.89, "magnetic_order": "ferromagnetic", "kind_of_order_is_decided_in_this_method": true, "net_moment_μB_per_formula_unit": 1.0, "formation_energy_with_spin_orbit_eV_per_atom": -1.316, "band_gap_with_spin_orbit_eV": 0.0, "states_at_fermi_level_with_spin_orbit_per_eV_per_atom": 0.25, "dimensions_of_bonding": 3, "is_polar": false, "nearest_neighbours_Å": {"Pb–O": 2.12, "Na–O": 2.23}, "neighbours": {"Na1": "4 O (2 at 2.23 and 2 at 2.35 Å) [NaO₄ square, angles 82 to 98°]", "Na2 and Na3": "5 O at 2.32 to 2.44 Å [distorted NaO₅ square pyramid]", "Pb": "6 O (2 at 2.12, 2 at 2.18 and 2 at 2.30 Å) [PbO₆ octahedron]", "O1": "2 Pb at 2.30 Å and 4 Na (2 at 2.38 and 2 at 2.44 Å)", "O2 and O3": "1 Pb at 2.12 to 2.18 Å and 5 Na at 2.23 to 2.43 Å"}, "shortest_distances_of_other_pairs_Å": {"Na–Na": 2.98, "Na–Pb": 3.26}, "lowest_mixture_of_other_formulas": [{"formula": "Na6PbO5", "space_group": "I4mm", "share_of_atoms": 0.545, "formation_energy_eV_per_atom": -1.433, "structure_is_from": "the Materials Project"}, {"formula": "Na2PbO3", "space_group": "C2/c", "share_of_atoms": 0.273, "formation_energy_eV_per_atom": -1.494, "structure_is_from": "the Materials Project"}, {"formula": "Na2O2", "space_group": "P-62m", "share_of_atoms": 0.182, "formation_energy_eV_per_atom": -1.196, "structure_is_from": "the Materials Project"}], "energy_above_that_mixture_meV_per_atom": 70}, "structure": {"cell": {"a": 10.779, "b": 4.591, "c": 6.513, "beta": 108.49}, "sites": [["Na", "2a", 0, 0, 0], ["Na", "4i", 0.3074, 0, 0.1778], ["Na", "4i", 0.3224, 0, 0.6428], ["Pb", "2c", 0, 0, 0.5], ["O", "2d", 0, 0.5, 0.5], ["O", "4i", 0.1406, 0, 0.3353], ["O", "4i", 0.1539, 0, 0.8129]], "relaxed_in": "r²SCAN", "before_relaxation": {"source": "a calculated one from the Alexandria database", "space_group": "C2/m", "cell": {"a": 11.021, "b": 4.676, "c": 6.652, "beta": 108.48}, "sites": [["Na", "2a", 0, 0, 0], ["Na", "4i", 0.3046, 0, 0.1746], ["Na", "4i", 0.3209, 0, 0.641], ["Pb", "2c", 0, 0, 0.5], ["O", "2d", 0, 0.5, 0.5], ["O", "4i", 0.1405, 0, 0.3338], ["O", "4i", 0.1536, 0, 0.8126]]}}, "notes_on_the_results": {"notes": ["The values with spin–orbit coupling rest on a further run, with no atom moved and the spins started along c. All the others leave it out. In our tests on four compounds of Pb, formation energies lay 0.12 eV per atom below measured enthalpies on average without the coupling, and 0.03 below with it. The coupling's change in the states at the Fermi level is only rough, above all near a band's edge, since its tetrahedra aren't corrected for the bands' curvature.", "Through its 4 O, Na1 shares edges with 2 Na and 2 Pb, and corners with 12 Na (Na–O–Na 96 to 176°). Through its 5 O, Na2 shares edges with 6 Na and 2 Pb, and corners with 7 Na (Na–O–Na 94 to 180°) and 2 Pb. Through its 5 O, Na3 shares edges with 5 Na and 3 Pb, and corners with 9 Na (Na–O–Na 94 to 180°). Through its 6 O, Pb shares edges with 12 Na, and corners with 4 Na and 2 Pb (Pb–O–Pb 180°).", "The relaxed crystal is itself among the listed phases, one from Alexandria.", "Its Fermi level lies about 0.3 eV below a gap of about 1.5 eV, with 1 hole between them for every 11 atoms. The crystal's carriers and moments are those of holes in its anions' p bands. A functional without exact exchange spreads such holes too far, and so can a hybrid on the same symmetric structure. A real crystal would probably trap them, on single anions or in bonds between two, and not be a magnetic metal."]}, "run_times": {"relaxation_and_ground_state": ["The learned potential PET-MAD, first guess at the structure, which DFT may not use (11 atoms): 11 s on 4 vCPUs (AMD EPYC).", "r²SCAN single point, 2 runs (11 atoms): 10 s (200 k-points, light settings) and 14 s (60 k-points, spin-polarised) on 4 vCPUs (Intel Xeon).", "r²SCAN single point, 34 runs (spin-polarised): from 8 s (11 atoms, 192 k-points, light settings) to 2.1 min (22 atoms, 384 k-points) on 16 vCPUs (Intel Xeon), summing to 15 min.", "r²SCAN relaxation, 5 runs (spin-polarised): from 30 s (11 atoms, 240 k-points, 5 steps) to 3.5 min (22 atoms, 384 k-points, 4 steps) on 16 vCPUs (Intel Xeon), summing to 7.3 min.", "r²SCAN single point with band energies, 2 runs (11 atoms, 768 k-points, spin-polarised): 23 s (bands at 424 k-points) and 35 s (bands at 43 k-points) on 16 vCPUs (Intel Xeon).", "r²SCAN single point with density of states (11 atoms, 135 k-points, 1,080-point k-mesh for the density of states, spin-polarised): 23 s on 16 vCPUs (Intel Xeon).", "r²SCAN+SOC single point with density of states (11 atoms, 135 k-points, 1,080-point k-mesh for the density of states): 53 s on 16 vCPUs (Intel Xeon).", "Together these used 6.5 vCPU-hours."]}}